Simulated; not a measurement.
{"formula": "Fe2Rh6Pd", "space_group": "C2/m", "property": "relaxed structure and formation energy", "method": {"name": "r²SCAN", "program": "dft", "known_error": "On magnetic metals in our tests, it missed measured formation enthalpies by 0.08 eV per atom and volumes by 2% on average. Its competing phases and elements may have used any of our builds. Put on one zero, their energies agreed within 0.13 meV per atom in nine of ten, but about one magnetic run in fifty ended in another state."}, "notes": ["A learned potential took the relaxation's first steps, and DFT finished it. No distortion of lower symmetry was looked for, except any that an order of spins or orbitals brings, so the crystal may be unstable against one.", "The hull is built from a list of measured and predicted phases of these elements, in the same method. Most of those were relaxed by a learned potential and then loosely by DFT, which in a few left the potential's cell as it was.", "In our tests the cohesive energies of 22 transition metals missed by 0.4 eV per atom on average, and a compound carries its elements' errors in proportion.", "The states at the Fermi level are averaged over about 0.1 eV.", "A label such as Rh1 counts that element's sites, in the structure's order.", "The formation energy is relative to ferromagnetic bcc Fe, fcc Rh and fcc Pd (ferromagnetic in r²SCAN, unlike the real metal; the moments lower that metal by about 10 meV per Pd atom).", "Our list of phases has no other structure of this formula, so none was compared.", "r²SCAN puts the magnetic metals Cr, Fe and Co too low in energy beside many of their compounds, so one that has been made can seem unstable, most of all where that element is among its competing phases. In our tests, the formation energies of CoSb, Co₂P, Zr₂Co, HfCo₂, FeGe, FeSi and Cr₃Si lay about 0.1 to 0.2 eV per atom above measured ones, but those of Pt's alloys with Cr or Fe (CrPt₃, FePt, FePt₃ and Fe₃Pt) lay about as far below.", "r²SCAN can give a metal moments that are too large, or that the real one lacks, and can choose the wrong order."], "values": {"formation_energy_eV_per_atom": -0.048, "energy_above_hull_meV_per_atom": 67, "cohesive_energy_eV_per_atom": 5.17, "band_gap_eV": 0.0, "states_at_fermi_level_per_eV_per_atom": 1.05, "unenhanced_sommerfeld_coefficient_mJ_per_K2_per_mol_of_atoms": 2.47, "density_g_per_cm3": 11.32, "volume_Å3_per_atom": 13.62, "magnetic_order": "antiferromagnetic", "kind_of_order_is_decided_in_this_method": true, "net_moment_μB_per_formula_unit": 0.0, "dimensions_of_bonding": 3, "is_polar": false, "nearest_neighbours_Å": {"Fe–Rh": 2.65, "Rh–Rh": 2.65, "Rh–Pd": 2.68}, "neighbours": {"Fe": "10 Rh at 2.65 to 2.71 Å and 2 Pd at 2.70 Å [cuboctahedron]", "Rh1": "8 Rh at 2.66 to 2.69 Å, 3 Fe (1 at 2.66 and 2 at 2.68 Å) and 1 Pd at 2.68 Å [cuboctahedron]", "Rh2": "9 Rh at 2.65 to 2.69 Å and 3 Fe (1 at 2.67 and 2 at 2.69 Å) [cuboctahedron]", "Rh3": "4 Fe (2 at 2.65, 1 at 2.68 and 1 at 2.71 Å), 5 Rh (1 at 2.65, 2 at 2.68 and 2 at 2.74 Å) and 3 Pd at 2.69 Å [cuboctahedron]", "Pd": "8 Rh (2 at 2.68 and 6 at 2.69 Å) and 4 Fe at 2.70 Å [cuboctahedron]"}, "shortest_distances_of_other_pairs_Å": {"Fe–Fe": 3.81, "Pd–Pd": 3.81}, "lowest_mixture_of_other_formulas": [{"formula": "FeRh7", "space_group": "Fm-3m", "share_of_atoms": 0.635, "formation_energy_eV_per_atom": -0.065, "structure_is_from": "Alexandria"}, {"formula": "FeRh", "space_group": "Pm-3m", "share_of_atoms": 0.222, "formation_energy_eV_per_atom": -0.235, "structure_is_from": "the Materials Project"}, {"formula": "Fe2Pd7", "space_group": "Fmmm", "share_of_atoms": 0.143, "formation_energy_eV_per_atom": -0.157, "structure_is_by_analogy": true}], "energy_above_that_mixture_meV_per_atom": 67}, "structure": {"cell": {"a": 8.417, "b": 3.805, "c": 8.034, "beta": 107.66}, "sites": [["Fe", "4i", 0.3311, 0, 0.7774], ["Rh", "4i", 0.0006, 0, 0.3342], ["Rh", "4i", 0.3321, 0, 0.4453], ["Rh", "4i", 0.3346, 0, 0.1161], ["Pd", "2a", 0, 0, 0]], "relaxed_in": "r²SCAN", "before_relaxation": {"source": "a calculated one from the Alexandria database", "space_group": "C2/m", "cell": {"a": 8.497, "b": 3.83, "c": 8.102, "beta": 107.82}, "sites": [["Fe", "4i", 0.3303, 0, 0.7781], ["Rh", "4i", 0.0004, 0, 0.334], ["Rh", "4i", 0.3317, 0, 0.4454], ["Rh", "4i", 0.3346, 0, 0.1154], ["Pd", "2a", 0, 0, 0]]}}, "run_times": {"relaxation_and_ground_state": ["The learned potential PET-OMat, first guess at the structure, which DFT may not use (9 atoms): 9 s on 4 vCPUs (Intel Xeon).", "r²SCAN single point, 2 runs (9 atoms): 9 s (72 k-points, spin-polarised) and 30 s (384 k-points, light settings) on 4 vCPUs.", "r²SCAN single point, 15 runs (spin-polarised): from 19 s (9 atoms, 384 k-points, light settings) to 58 s (18 atoms, 192 k-points, light settings) on 16 vCPUs (Intel Xeon), summing to 8.8 min.", "r²SCAN relaxation, 2 runs (9 atoms, spin-polarised): 19 s (300 k-points, 5 steps) and 32 s (320 k-points, 7 steps) on 16 vCPUs.", "r²SCAN single point with band energies (9 atoms, 768 k-points, bands at 546 k-points, spin-polarised): 3.2 min on 16 vCPUs (Intel Xeon).", "Together these used 3.5 vCPU-hours."]}}